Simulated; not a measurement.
{"formula": "Hf2ZrPd3", "space_group": "P4/mmm", "property": "relaxed structure and formation energy", "method": {"name": "r²SCAN", "program": "dft", "known_error": "On alloys and other crystals with few anions or none in our tests, it missed measured formation enthalpies by 0.05 eV per atom and volumes by 1.5% on average. Its competing phases and elements may have used any of our builds. Put on one zero, their energies agreed within 0.13 meV per atom in nine of ten, but about one magnetic run in fifty ended in another state."}, "notes": ["A learned potential took the relaxation's first steps, and DFT finished it. No distortion of lower symmetry was looked for, except any that an order of spins or orbitals brings, so the crystal may be unstable against one.", "The values with spin–orbit coupling rest on a further run, with no atom moved and the spins started along c. All the others leave it out.", "The hull is built from a list of measured and predicted phases of these elements, in the same method. Most of those were relaxed by a learned potential and then loosely by DFT, which in a few left the potential's cell as it was.", "In our tests the cohesive energies of 22 transition metals missed by 0.4 eV per atom on average, and a compound carries its elements' errors in proportion.", "The states at the Fermi level are averaged over about 0.1 eV.", "A label such as Pd1 counts that element's sites, in the structure's order.", "The formation energy is relative to hcp Hf, ω-Zr (lower in r²SCAN than its usual form) and fcc Pd (ferromagnetic in r²SCAN, unlike the real metal; the moments lower that metal by about 10 meV per Pd atom).", "Our list of phases has no other structure of this formula, so none was compared."], "caution": "Some of these results are doubtful; see the notes after them.", "values": {"formation_energy_eV_per_atom": -0.607, "energy_above_hull_meV_per_atom": 75, "cohesive_energy_eV_per_atom": 5.73, "band_gap_eV": 0.0, "states_at_fermi_level_per_eV_per_atom": 0.78, "unenhanced_sommerfeld_coefficient_mJ_per_K2_per_mol_of_atoms": 1.83, "density_g_per_cm3": 11.52, "volume_Å3_per_atom": 18.43, "magnetic_order": "ferromagnetic", "kind_of_order_is_decided_in_this_method": false, "net_moment_μB_per_formula_unit": 0.5, "formation_energy_with_spin_orbit_eV_per_atom": -0.61, "band_gap_with_spin_orbit_eV": 0.0, "states_at_fermi_level_with_spin_orbit_per_eV_per_atom": 0.76, "dimensions_of_bonding": 3, "is_polar": false, "nearest_neighbours_Å": {"Hf–Pd": 2.76, "Zr–Pd": 3.02}, "neighbours": {"Hf": "8 Pd (4 at 2.76 and 4 at 2.88 Å), 5 Hf (1 at 3.31 and 4 at 3.33 Å) and 1 Zr at 3.34 Å", "Zr": "8 Pd at 3.02 Å, 4 Zr at 3.33 Å and 2 Hf at 3.34 Å", "Pd1": "8 Hf at 2.88 Å and 6 Pd (2 at 3.10 and 4 at 3.33 Å)", "Pd2": "4 Hf at 2.76 Å, 4 Zr at 3.02 Å and 5 Pd (1 at 3.10 and 4 at 3.33 Å)"}, "lowest_mixture_of_other_formulas": [{"formula": "HfPd", "space_group": "Cmcm", "share_of_atoms": 0.667, "formation_energy_eV_per_atom": -0.684, "structure_is_from": "the Materials Project"}, {"formula": "ZrPd", "space_group": "Cmcm", "share_of_atoms": 0.333, "formation_energy_eV_per_atom": -0.68, "structure_is_from": "the Materials Project"}], "energy_above_that_mixture_meV_per_atom": 75}, "structure": {"cell": {"a": 3.327, "c": 9.988}, "sites": [["Hf", "2g", 0, 0, 0.3345], ["Zr", "1a", 0, 0, 0], ["Pd", "1d", 0.5, 0.5, 0.5], ["Pd", "2h", 0.5, 0.5, 0.1898]], "relaxed_in": "r²SCAN", "before_relaxation": {"source": "a calculated one from the Alexandria database", "space_group": "P4/mmm", "cell": {"a": 3.37, "c": 9.835}, "sites": [["Hf", "2g", 0, 0, 0.3333], ["Zr", "1a", 0, 0, 0], ["Pd", "1d", 0.5, 0.5, 0.5], ["Pd", "2h", 0.5, 0.5, 0.1853]]}}, "notes_on_the_results": {"notes": ["The magnetic order is undecided, since the lowest states are too close to rank with confidence. DFT often gives a metal weak moments that the real one lacks, so this one's may not be real."]}, "run_times": {"relaxation_and_ground_state": ["The learned potential PET-MAD, first guess at the structure, which DFT may not use (6 atoms): 13 s on 4 vCPUs (AMD EPYC).", "r²SCAN single point, 10 runs: from 8 s (6 atoms, 288 k-points, light settings) to 59 s (12 atoms, 144 k-points, spin-polarised, light settings) on 4 vCPUs (AMD EPYC), summing to 4.0 min.", "r²SCAN single point, 3 runs (spin-polarised): from 31 s (24 atoms, 96 k-points, light settings) to 1.9 min (24 atoms, 256 k-points) on 16 vCPUs (AMD EPYC), summing to 3.1 min.", "r²SCAN relaxation, 3 runs (spin-polarised): from 8 s (6 atoms, 324 k-points, 5 steps) to 5.0 min (24 atoms, 256 k-points, 8 steps) on 16 vCPUs (AMD EPYC), summing to 8.2 min.", "r²SCAN single point (12 atoms, 144 k-points, spin-polarised, light settings): 4.5 min on 4 vCPUs (AMD EPYC).", "r²SCAN single point with band energies (6 atoms, 1,024 k-points, bands at 205 k-points, spin-polarised): 18 s on 16 vCPUs (AMD EPYC).", "r²SCAN single point with density of states (6 atoms, 144 k-points, 1,152-point k-mesh for the density of states, spin-polarised): 24 s on 4 vCPUs (AMD EPYC).", "r²SCAN+SOC single point with density of states (6 atoms, 144 k-points, 1,152-point k-mesh for the density of states): 19 s on 16 vCPUs (AMD EPYC).", "Together these used 3.8 vCPU-hours."]}}